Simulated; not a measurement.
{"formula": "TeO2", "space_group": "C2", "property": "dielectric response", "method": {"name": "r²SCAN perturbation theory, at 0 K", "program": "dft", "known_error": "In our tests against measurements, in r²SCAN, electronic permittivities of main-group and closed-shell compounds were typically 4% too high (65 crystals), and static ones under 20 were 4% off (85, mostly measured at room temperature)."}, "notes": ["The indices and the reflectance, at normal incidence, hold well below the gap and above the vibrations, and the polarisability is by Clausius and Mossotti's relation. A single permittivity is a mean over directions, and the single index and the reflectance follow from the mean electronic permittivity. The principal indices are listed lowest first, and the birefringence is their spread.", "Tensors have x along a and y in the plane of a and b, and a Born tensor is that of the atom at its site's listed position, with a row for each direction of the field. An element's sites are numbered in the structure's order.", "The listed frequencies are harmonic, at Γ and transverse, with each degenerate set given once. Stability away from Γ wasn't calculated.", "The static permittivity is for a cell that keeps its shape, so it leaves out any part from a piezoelectric strain.", "The values leave out spin–orbit coupling.", "The remaining notes are on the crystal's structure and ground state.", "The gap in r²SCAN is typically 20 to 30% too narrow, by our tests."], "caution": "Some of these results are doubtful; see the notes after them.", "values": {"static_permittivity": 17.4, "electronic_permittivity": 4.49, "ionic_permittivity": 12.9, "refractive_index": 2.12, "principal_refractive_indices": [1.939, 2.091, 2.312], "birefringence": 0.373, "reflectance_below_the_gap": 0.129, "electronic_polarisability_Å3_per_formula_unit": 6.13, "static_permittivity_tensor": [[15.2, 0, 11.6], [0, 7.5, 0], [11.6, 0, 29.4]], "electronic_permittivity_tensor": [[4.7, 0, 0.46], [0, 3.76, 0], [0.46, 0, 5.02]], "born_charges_e": [{"site": "Te", "mean": 4.39, "tensor": [[4.64, 0.24, 0.78], [-0.54, 3.37, 0.85], [0.88, 0.85, 5.15]]}, {"site": "O1", "mean": -2.36, "tensor": [[-1.98, 0, -1.28], [0, -1.3, 0], [-1.97, 0, -3.79]]}, {"site": "O2", "mean": -1.99, "tensor": [[-2.59, 0, 0.98], [0, -1.17, 0], [0.89, 0, -2.2]]}, {"site": "O3", "mean": -2.21, "tensor": [[-2.36, -1.53, -0.63], [-0.99, -2.13, -0.76], [-0.34, -0.67, -2.15]]}], "infrared_active_frequencies_cm-1": [104, 157, 176, 181, 201, 238, 257, 281, 322, 480, 522, 574, 650, 692, 782], "permittivity_that_each_adds": [4.66, 0.23, 1.3, 0.28, 0.02, 2.97, 0.23, 1.1, 0.48, 0.08, 0.23, 0.57, 0.56, 0.18, 0.01], "other_optical_frequencies_cm-1": [], "highest_polar_longitudinal_frequency_cm-1": 791}, "measured": ["Measured on TeO2 (alpha, tetragonal paratellurite, P41212): electronic permittivity 5.38 (single crystal, along c, 300 K, FT-IR reflectance).", "Measured on TeO2 (alpha-TeO2 tetragonal, P41212): highest zone-centre phonon 784 cm⁻¹ (single crystal, polarized Raman).", "Measured on TeO2 (P43212): highest zone-centre phonon 786 cm⁻¹ (single crystal, 85 K, Raman scattering).", "Measured on TeO2 (P41212): highest zone-centre phonon 786 cm⁻¹ (at 85 K, by Raman scattering, on a single crystal).", "Measured on TeO2 (phase not stated): refractive index 2.26 (at 633 nm, circularly polarised light).", "Measured on TeO2 (P41212): refractive index 2.27 (at 633 nm).", "Measured on TeO2 (tellurite, Pbca): size of the birefringence 0.35 (single crystal, at 671 nm).", "Measured on TeO2 (P41212): static permittivity 23.4 (single crystal, 298 K)."], "structure": {"cell": {"a": 7.683, "b": 4.657, "c": 5.363, "beta": 95.55}, "sites": [["Te", "4c", 0.1365, 0, 0.2728], ["O", "2a", 0, 0.7901, 0], ["O", "2b", 0, 0.7952, 0.5], ["O", "4c", 0.1959, 0.214, 0.6871]], "relaxed_in": "r²SCAN", "starting_structure": "a calculated one from the Alexandria database"}, "ground_state": {"method": "r²SCAN", "program": "dft", "energy_above_hull_meV_per_atom": 35, "magnetic_order": "none"}, "notes_on_the_results": {"notes": ["The k-mesh may be coarse for the vibrations. It wasn't refined further, since a small error in their forces would change the static permittivity by under 4%.", "Of the 12.9 that the ions add to the mean permittivity, 4.66 comes from the vibration at 104 cm⁻¹ (kinetic energy 76% Te and 24% O), 2.97 from that at 238 cm⁻¹ (86% O and 14% Te) and 1.30 from that at 176 cm⁻¹ (98% O). The polar vibrations' mean frequency, weighted by what each adds and taken over inverse squares, is 150 cm⁻¹.", "The lowest optical vibration's kinetic energy is 76% Te and 24% O, and the highest one's 95% O.", "The remaining notes are on the crystal's structure and ground state.", "The crystal lies 35 meV per atom above another structure of this formula, a measured one (COD 1520934) in space group P2_12_12_1.", "Another structure of this formula, a measured one (COD 1530871) in space group P4_32_12, lies 34 meV per atom below the crystal."]}, "run_times": {"this_property": ["r²SCAN DFPT Γ-point phonons, permittivity and Born charges with their ground state (6 atoms, 90 k-points, further k-points of its own for the field's response): 18 s on 16 vCPUs (AMD EPYC)."]}}